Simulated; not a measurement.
{"formula": "Y3IrO7", "space_group": "Cmcm", "property": "electronic permittivity and Born charges", "method": {"name": "HSE06 perturbation theory, with the ions held, on the structure from r²SCAN, in its magnetic order and averaged over that order's domains", "program": "dft", "known_error": "In our tests of HSE06 on 15 magnetic insulators, beside four in which it gave no value or didn't finish, the electronic permittivity was typically 6% from the measured one, and no crystal's mean error was much over 10%, except in two compounds of Eu, whose values were 20 and 51% too high, but no tested crystal had a moment on a 4d or 5d metal."}, "notes": ["The indices and the reflectance, at normal incidence, hold well below the gap and above the vibrations, and the polarisability is by Clausius and Mossotti's relation. A single permittivity is a mean over directions, and the single index and the reflectance follow from the mean electronic permittivity. The principal indices are listed lowest first, and the birefringence is their spread.", "Tensors have x along a and y in the plane of a and b, and a Born tensor is that of the atom at its site's listed position, with a row for each direction of the field. An element's sites are numbered in the structure's order.", "The structure's stability wasn't tested in HSE06.", "The values leave out spin–orbit coupling.", "The remaining notes are on the crystal's structure and ground state.", "The magnetic orders were compared without spin–orbit coupling, which is strong on Ir, and can change which is lowest.", "r²SCAN can choose the wrong magnetic order, or give one to a crystal that really has none."], "caution": "Some of these results are doubtful; see the notes after them.", "values": {"electronic_permittivity": 5.03, "refractive_index": 2.24, "principal_refractive_indices": [2.222, 2.24, 2.263], "birefringence": 0.041, "reflectance_below_the_gap": 0.147, "electronic_polarisability_Å3_per_formula_unit": 19.5, "electronic_permittivity_tensor": [[5.12, 0, 0], [0, 4.94, 0], [0, 0, 5.02]], "born_charges_e": [{"site": "Y1", "mean": 3.91, "tensor": [[4.48, 0, 0], [0, 3.05, -0.09], [0, -0.03, 4.2]]}, {"site": "Y2", "mean": 4.1, "tensor": [[3.84, -0.61, 0], [0.03, 4.83, 0], [0, 0, 3.64]]}, {"site": "Ir", "mean": 5.72, "tensor": [[6.36, 0, 0], [0, 5.68, -0.46], [0, -1.69, 5.1]]}, {"site": "O1", "mean": -2.75, "tensor": [[-3.02, 0, 0], [0, -2.81, 0], [0, 0, -2.41]]}, {"site": "O2", "mean": -2.2, "tensor": [[-1.19, 0, 0], [0, -1.28, 0], [0, 0, -4.15]]}, {"site": "O3", "mean": -2.64, "tensor": [[-2.97, 0, 0], [0, -2.48, 0], [0, 0, -2.46]]}, {"site": "O4", "mean": -2.56, "tensor": [[-2.84, 1.23, -0.13], [1.25, -2.95, 0.15], [-0.3, 0.3, -1.89]]}]}, "structure": {"cell": {"a": 7.414, "b": 10.44, "c": 7.356}, "sites": [["Y", "4a", 0, 0, 0], ["Y", "8g", 0.2339, 0.2663, 0.25], ["Ir", "4b", 0, 0.5, 0], ["O", "4c", 0, 0.1365, 0.25], ["O", "4c", 0, 0.4286, 0.25], ["O", "4c", 0, 0.8685, 0.25], ["O", "16h", 0.1974, 0.3771, 0.5275]], "relaxed_in": "r²SCAN", "starting_structure": "a calculated one from the Alexandria database"}, "ground_state": {"method": "r²SCAN", "program": "dft", "energy_above_hull_meV_per_atom": 0, "magnetic_order": "antiferromagnetic"}, "notes_on_the_results": {"notes": ["Where the gap without exact exchange is narrow or closed, as it is here, HSE06's electronic permittivity can be far off.", "The remaining notes are on the crystal's structure and ground state.", "The crystal's relaxation began in space group C222_1 with 22 atoms in the primitive cell, and ended within 0.03 Å of the higher symmetry of space group Cmcm.", "Learned potentials relaxed some other structures of this formula and put them higher, and DFT didn't calculate them, so one may still be lower.", "In its magnetic order, a distortion strains the crystal by up to 0.6% and shifts atoms by up to 0.04 Å, which is averaged out in the structure that is given.", "Without a U, the gap in r²SCAN of a compound with moments on an open d shell can be several times too narrow.", "By the formula's charges, its Ir has four 5d electrons, and in an octahedron spin–orbit coupling usually leaves such an ion with no moment (J = 0). So the real crystal may well have no moments on Ir, and no order of them. In our tests K₂OsBr₆ and Ba₂YIrO₆ kept their moments even with the coupling, though both are really non-magnetic (Warzanowski et al., doi:10.1103/PhysRevB.108.125120, 2023; and Hammerath et al., arXiv:1707.06027, 2017)."]}, "run_times": {"this_property": ["HSE06 single point (44 atoms, 16 k-points, spin-polarised): 2.2 min on 16 vCPUs (AMD EPYC).", "HSE06 DFPT permittivity and Born charges with their ground state (44 atoms, 16 k-points, spin-polarised): 1.7 h on 32 vCPUs (AMD EPYC).", "Together these used 54 vCPU-hours."]}}